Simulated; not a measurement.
{"formula": "SrRhF6", "space_group": "R-3", "property": "relaxed structure and formation energy", "method": {"name": "r²SCAN", "program": "dft", "known_error": "On oxides and halides in our tests, it missed measured formation enthalpies by 0.07 eV per atom and volumes by 1% on average. Its competing phases and elements may have used any of our builds. Put on one zero, their energies agreed within 0.13 meV per atom in nine of ten, but about one magnetic run in fifty ended in another state."}, "notes": ["A learned potential took the relaxation's first steps, and DFT finished it. No distortion of lower symmetry was looked for, except any that an order of spins or orbitals brings, so the crystal may be unstable against one.", "The hull is built from a list of measured and predicted phases of these elements, in the same method. Most of those were relaxed by a learned potential and then loosely by DFT, which in a few left the potential's cell as it was.", "In our tests the cohesive energies of 22 transition metals missed by 0.4 eV per atom on average, and a compound carries its elements' errors in proportion.", "The formation energy is relative to fcc Sr (ferromagnetic in r²SCAN, unlike the real metal; the moments lower that metal by about 8 meV per Sr atom), fcc Rh and F₂ molecules.", "The calculation leaves out spin–orbit coupling, which is strong on Rh, and can change or remove the moments, and with them the order and any gap.", "r²SCAN can choose the wrong magnetic order, or give one to a crystal that really has none."], "caution": "Some of these results are doubtful; see the notes after them.", "structure": {"cell": {"a": 7.134, "c": 6.938}, "sites": [["Sr", "3a", 0, 0, 0], ["Rh", "3b", 0, 0, 0.5], ["F", "18f", 0.0708, 0.2361, 0.6723]], "relaxed_in": "r²SCAN", "before_relaxation": {"source": "a guess, made by putting other elements into another crystal's structure, and relaxing or resizing it with learned potentials", "space_group": "R-3", "cell": {"a": 7.126, "c": 6.91}, "sites": [["Sr", "3a", 0, 0, 0], ["Rh", "3b", 0, 0, 0.5], ["F", "18f", 0.0694, 0.2363, 0.6729]]}}, "values": {"formation_energy_eV_per_atom": -2.717, "energy_above_hull_meV_per_atom": 0, "cohesive_energy_eV_per_atom": 4.28, "band_gap_eV": 0.49, "gap_is_direct": false, "least_direct_gap_eV": 0.51, "density_g_per_cm3": 4.96, "volume_Å3_per_atom": 12.74, "magnetic_order": "ferromagnetic", "kind_of_order_is_decided_in_this_method": false, "net_moment_μB_per_formula_unit": 1.0, "dimensions_of_bonding": 3, "is_polar": false, "nearest_neighbours_Å": {"Rh–F": 1.92, "Sr–F": 2.68}, "neighbours": {"Sr": "12 F (6 at 2.68 and 6 at 2.72 Å) [SrF₁₂ cuboctahedron]", "Rh": "6 F at 1.92 Å [RhF₆ octahedron, angles 85 to 95°]", "F": "1 Rh at 1.92 Å and 2 Sr at 2.68 and 2.72 Å"}, "shortest_distances_of_other_pairs_Å": {"Sr–Rh": 3.47}, "lowest_mixture_of_other_formulas": [{"formula": "Sr2RhF8", "space_group": "C2/m", "share_of_atoms": 0.458, "formation_energy_eV_per_atom": -3.113, "structure_is_from": "Alexandria"}, {"formula": "SrRhF7", "space_group": "P-1", "share_of_atoms": 0.375, "formation_energy_eV_per_atom": -2.486, "structure_is_from": "our own calculations"}, {"formula": "RhF3", "space_group": "R-3c", "share_of_atoms": 0.167, "formation_energy_eV_per_atom": -1.811, "structure_is_from": "the Materials Project"}], "energy_above_that_mixture_meV_per_atom": -56}, "notes_on_the_results": {"notes": ["Through its 12 F, Sr shares faces with 2 Rh, edges with 6 Sr, and corners with 6 Rh. Through its 6 F, Rh shares faces with 2 Sr, and corners with 6 Sr.", "Another structure of this formula, one from the Materials Project in space group R-3m, lies 5 meV per atom above the crystal, which counts as a tie, and its volume is about 3% larger.", "The relaxed crystal is itself among the listed phases, one built by analogy with a form of BaIrF₆.", "The magnetic order is undecided, since the lowest states are too close to rank with confidence.", "A distortion to a lower symmetry strains the crystal by up to 2.6% and shifts atoms by up to 0.02 Å, which is averaged out in the structure that is given. Before that averaging, Rh has 6 F (4 at 1.90 and 2 at 1.95 Å).", "The band gap is indirect, from a point near k = (0.49, 0.38, 0.25) to a point near k = (0.67, −0.63, 0.2). Both edges of the gap belong to the minority spin. The least direct gap within one spin lies at a point near k = (0.39, 0.46, 0.18). Here k is in the reciprocal axes of the conventional cell.", "Without a U, the gap in r²SCAN of a compound with moments on an open d shell can be several times too narrow."]}, "run_times": {"relaxation_and_ground_state": ["The learned potential PET-MAD, first guess at the structure, which DFT may not use (8 atoms): 17 s on 4 vCPUs (AMD EPYC).", "r²SCAN single point, 5 runs (spin-polarised): from 13 s (8 atoms, 128 k-points, light settings) to 37 s (16 atoms, 80 k-points, light settings) on 4 vCPUs (Intel Xeon), summing to 1.7 min.", "r²SCAN single point, 2 runs (spin-polarised): 9 s (8 atoms, 1,024 k-points) and 25 s (32 atoms, 4×4×4 k-mesh, light settings) on 16 vCPUs.", "r²SCAN relaxation (8 atoms, 432 k-points, spin-polarised, 6 steps): 26 s on 16 vCPUs (AMD EPYC).", "r²SCAN single point, 4 runs (8 atoms, light settings): from 6 s (160 k-points) to 21 s (128 k-points, spin-polarised) on 4 vCPUs (Intel Xeon), summing to 61 s.", "r²SCAN single point, 13 runs (spin-polarised): from 5 s (16 atoms, 80 k-points, light settings) to 60 s (32 atoms, 128 k-points) on 16 vCPUs, summing to 3.8 min.", "r²SCAN relaxation, 3 runs (spin-polarised): from 14 s (16 atoms, 100 k-points, 10 steps) to 84 s (32 atoms, 48 k-points, 10 steps) on 16 vCPUs, summing to 2.3 min.", "r²SCAN single point with band energies, 2 runs (8 atoms, 420 k-points, spin-polarised): 7 s (bands at 53 k-points) and 10 s (bands at 652 k-points) on 16 vCPUs (AMD EPYC).", "Together these used 2.2 vCPU-hours."]}}